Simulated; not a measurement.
{"formula": "SrGa2O4", "space_group": "P2_1/c", "property": "point defect", "of": {"defect": "interstitial Sr"}, "method": {"name": "HSE06 supercell at one k-point, with the atoms held where r²SCAN left them after a search in PBEsol, and corrected for its size", "program": "VASP 6.6.1, with our DFT code for the band gap and the permittivities, and pydefect 0.10.1 for the correction", "known_error": "This sort of defect wasn't checked systematically, but donors' levels deeper than 0.1 eV were 0.3 eV from measured ones on average, and anion vacancies' 0.5 eV."}, "notes": ["Charges from +2 to 0 were calculated, in a supercell of 112 atoms whose images lie 12.3 Å apart. There, at one mean-value k-point, away from Γ, VASP relaxed six defect structures with PBEsol, and then, with r²SCAN, the best at each charge that the defect held. A relaxation stops, often at its first step in the second functional, once it is predicted to gain under 4 meV more in the first or 8 meV in the second, and that gain is counted. One that runs out of steps may have up to 50 meV left. The size correction (after Kumagai and Oba) uses a static permittivity of 8.4 to 11.0 by axis.", "Only its likeliest places were calculated, so a lower one may have been missed. Only the nearest neighbours are listed, so longer bonds may be left out.", "The remaining notes are on the crystal's structure and ground state.", "The gap in r²SCAN is typically 20 to 30% too narrow, by our tests."], "caution": "Some of these results are doubtful; see the notes after them.", "values": {"host_band_gap_eV": 4.93, "stable_charges": null, "transition_levels": [{"charges": "+2/+1", "above_valence_band_eV": null, "below_conduction_band_eV": null}, {"charges": "+1/0", "above_valence_band_eV": null, "below_conduction_band_eV": null}]}, "structure": {"cell": {"a": 8.387, "b": 8.99, "c": 10.687, "beta": 93.98}, "sites": [["Sr", "4e", 0.0041, 0.2119, 0.3692], ["Sr", "4e", 0.4639, 0.7374, 0.151], ["Ga", "4e", 0.1777, 0.0559, 0.1402], ["Ga", "4e", 0.2201, 0.5645, 0.3697], ["Ga", "4e", 0.2945, 0.1078, 0.6206], ["Ga", "4e", 0.3043, 0.5948, 0.8901], ["O", "4e", 0.0212, 0.0114, 0.8203], ["O", "4e", 0.1524, 0.2439, 0.076], ["O", "4e", 0.2173, 0.5647, 0.0419], ["O", "4e", 0.2261, 0.7495, 0.2926], ["O", "4e", 0.2594, 0.5859, 0.5395], ["O", "4e", 0.2829, 0.0792, 0.2983], ["O", "4e", 0.3516, 0.0585, 0.7859], ["O", "4e", 0.4903, 0.161, 0.5669]], "relaxed_in": "r²SCAN", "starting_structure": "a calculated one from the Materials Project"}, "ground_state": {"method": "r²SCAN", "program": "our DFT code", "energy_above_hull_meV_per_atom": 0, "magnetic_order": "none"}, "notes_on_the_results": {"notes": ["VASP then ran HSE06 on two of the defect's structures and on the perfect cell, with the atoms held. Those are the states that were stable in r²SCAN or might become so, and the hybrid hasn't tested any other charge. The valence-band top is the perfect cell's highest level, moved by r²SCAN's step from its k-point to the true top, and the gap of 4.9 eV is HSE06's by our DFT code.", "As the Fermi level rises through the gap, the defect's charge seems to go from +2 to +1, then 0. (+2/+1) isn't settled: at a charge of +1, the study in r²SCAN, with self-interaction taken out, traps its electron, and the hybrid binds it less than that study does, and by under 0.6 eV if at all, on a structure from that study. (+1/0) isn't settled: at a charge of +1, the study in r²SCAN, with self-interaction taken out, traps its electron, and the hybrid binds it less than that study does, and by under 0.6 eV if at all, on a structure from that study. It isn't known whether the defect can turn negative.", "Counting from the valence-band top, the study from r²SCAN's energies, in the same gap, has (+2/+1) at 4.53 eV; (+1/0) not settled. That study's energy at a charge of +1 isn't plain r²SCAN's, whose self-interaction tends to spread a carrier. The trapped electron's energy is taken from its orbital, as calculated in the same structure without that carrier. Not all of that study's levels are settled.", "At a charge of +2, it has 6 O at 2.44 to 2.93 Å and 1 Ga at 2.94 Å.", "With self-interaction taken out, the study in r²SCAN traps an electron 0.41 eV from the conduction-band bottom, at a charge of +1. Methods can differ by half an eV or more on such a carrier, even on one structure.", "These further numbers aren't settled. A state at a charge of +1 isn't counted, since a carrier is bound less than in r²SCAN with its self-interaction taken out. If it is counted, then by HSE06's own states, at +2 and +1, (+2/+1) lies 0.27 eV inside the conduction band.", "HSE06 often makes so wide a gap too narrow, by a few tenths of an eV or, in the widest, by over 2 eV, so levels may lie further from one edge or both than is given, and one just inside the true gap may be missed."]}, "run_times": {"this_property": ["Our DFT code, r²SCAN single point (56 atoms, 12 k-points): 14 s on 16 vCPUs (AMD EPYC).", "Our DFT code, HSE06 single point (56 atoms, 8 k-points): 3.0 min on 32 vCPUs (AMD EPYC).", "Our DFT code, r²SCAN single point with band energies (56 atoms, 30 k-points, bands at 4 k-points): 21 s on 16 vCPUs (AMD EPYC).", "Our DFT code, r²SCAN DFPT Γ-point phonons, permittivity and Born charges with their ground state (56 atoms, 12 k-points, further k-points of its own for the field's response): 7.0 min on 16 vCPUs (AMD EPYC).", "pydefect, finite-size charge corrections, 10 runs: 2 to 4 s each on 4 vCPUs (AMD EPYC), summing to 26 s.", "Its runs, timed or not, include those on the perfect crystal, and the semilocal search for the defect's structures."]}}